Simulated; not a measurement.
{"formula": "BaYb2CuO5", "space_group": "Pnma", "property": "relaxed structure and ground state", "method": {"name": "RPBE", "program": "dft", "in_general": "The crystal is relaxed with density functional theory in a plane-wave PAW code, using RPBE, a GGA functional, with spin. DFT starts from a learned potential's guess (PET-MAD or PET-OMat) where that lies near the starting structure, and from the starting structure too where the guess goes far. A few collinear magnetic orders are tried wherever a moment survives, and the relaxation keeps the starting symmetry unless such an order lowers it. All this is at 0 K, for perfectly ordered crystals, without zero-point energy, spin–orbit coupling, a Hubbard U or long-range dispersion forces.", "caveats": ["The ground state's runs didn't search the filling of the open d or f shell, so a state of lower energy, perhaps with a gap, may have been missed."]}, "notes": ["Yb's 4f electrons are in the valence. Functionals often place such levels poorly, and we haven't tested RPBE on them."], "values": {"volume_Å3_per_atom": 14.33, "density_g_per_cm3": 8.07, "formation_energy_eV_per_atom": -2.162, "band_gap_eV": 0.0, "magnetic_order": "ferrimagnetic", "net_spin_moment_μB_per_formula_unit": 1.0, "largest_atomic_spin_moment_μB": 0.7}, "structure": {"cell": {"a": 12.273, "b": 5.692, "c": 7.387}, "sites": [["Ba", "4c", 0.097, 0.25, 0.0589], ["Yb", "4c", 0.2165, 0.25, 0.6059], ["Yb", "4c", 0.4286, 0.25, 0.8895], ["Cu", "4c", 0.3374, 0.25, 0.2683], ["O", "4c", 0.4043, 0.25, 0.5847], ["O", "8d", 0.0718, 0.5087, 0.6551], ["O", "8d", 0.2321, 0.0072, 0.348]], "relaxed_in": "RPBE", "starting_structure": "a measured one from the Crystallography Open Database", "before_relaxation": {"space_group": "Pnma", "cell": {"a": 12.065, "b": 5.615, "c": 7.057}, "sites": [["Ba", "4c", 0.0952, 0.25, 0.0708], ["Yb", "4c", 0.2116, 0.25, 0.6176], ["Yb", "4c", 0.4262, 0.25, 0.8972], ["Cu", "4c", 0.3406, 0.25, 0.2874], ["O", "4c", 0.3989, 0.25, 0.5847], ["O", "8d", 0.0671, 0.5065, 0.6649], ["O", "8d", 0.2279, 0.0025, 0.3594]]}}, "measured": ["Measured at an unlisted temperature: a = 12.065 Å, b = 5.615 Å and c = 7.057 Å (Salinas-Sanchez et al., Journal of Solid State Chemistry, 1992; COD 1006056). The relaxed volume is 7.9% larger. In the measured cell, the relaxed fractional coordinates put every atom within 0.14 Å of its measured place. One Ba atom's nearest Cu in the measured crystal lies at 3.23 Å, and in the relaxed one those two lie 3.43 Å apart. Either the calculation or the measurement may be at fault, since published coordinates are often much less sure than the cell."], "notes_on_the_results": {"notes": ["Relaxed BaYb₂CuO₅: space group Pnma, 36 atoms in the primitive cell, 14.33 Å³ per atom, 8.07 g/cm³", "Neighbours: Ba has 11 O at 2.59 to 3.34 Å and 1 Cu at 3.33 Å. Yb1 has 7 O at 2.31 to 2.40 Å. Yb2 has 7 O at 2.27 to 2.48 Å and 1 Cu at 3.01 Å. Cu has 5 O (2 at 1.96, 2 at 1.98 and 1 at 2.48 Å) and 2 Yb at 2.90 and 3.01 Å [distorted CuO₅ square pyramid]. O1 has 2 Yb at 2.27 and 2.31 Å, 1 Cu at 2.48 Å and 3 Ba (1 at 2.59 and 2 at 2.85 Å). O2 and O3 have 1 Cu at 1.96 to 1.98 Å, 3 Yb at 2.32 to 2.48 Å and 2 Ba at 3.00 to 3.34 Å. The shortest Yb–Yb distance is 3.34 Å, Ba–Yb 3.65 Å and Ba–Ba 3.81 Å.", "Formation energy: −2.162 eV per atom, from bcc Ba (space group Im-3m), fcc Yb (space group Fm-3m), fcc Cu (space group Fm-3m) and O₂ molecules.", "Magnetism: undecided, since the lowest states are too close to rank with confidence. One has a net moment of 0.2 μB per formula unit, and the results here are for another, which is ferrimagnetic, with a net moment of 1.00 μB per formula unit (μ₀M = 0.090 T). The moments within atomic spheres, whose radii are about 0.4 of each atom's shortest bond and so grow with it, are Yb1 0.70, Yb2 0.62, Cu −0.28, O1 0.04 μB.", "This is the lowest state found from 44 collinear starts. On the structure relaxed from parallel spins, rougher runs with fewer k-points give the states these energies in meV per Yb, by the share of pairs that are opposed: this order (none of Cu–Cu at 5.13 Å, none of Yb1–Yb2 at 3.34 Å, none of Yb1–Yb1 at 6.23 Å and all of Cu–Yb1 at 2.90 Å), 0; none of Cu–Cu at 5.13 Å, half of Yb1–Yb2 at 3.34 Å, all of Yb1–Yb1 at 6.23 Å and half of Cu–Yb1 at 2.90 Å, +2.5; all of Cu–Cu at 5.13 Å, half of Yb1–Yb2 at 3.34 Å, all of Yb1–Yb1 at 6.23 Å and half of Cu–Yb1 at 2.90 Å, +3.6; this order (none of Cu–Cu at 5.13 Å, none of Yb1–Yb2 at 3.34 Å, none of Yb1–Yb1 at 6.23 Å and all of Cu–Yb1 at 2.90 Å) with another filling of the orbitals, +5.6. Some spins of a parallel start turned over by themselves, so there is no relaxed parallel state to compare with. The list leaves out further states, from +3.6 up.", "Band gap (RPBE): none, or under 0.05 eV, as the valence and conduction bands touch or nearly do. The density of states at the Fermi level, averaged over about 0.1 eV, is 1.26 per eV per atom. Its spin polarisation is 99%, in favour of the minority spin. It is a half-metal: the majority spin has a gap of 0.39 eV, with the Fermi level 0.32 eV above the gap's lower edge."]}, "run_times": {"this_calculation": ["The learned potential PET-MAD, first guess at the structure, which DFT may not use (36 atoms): 11 s on 4 vCPUs (Intel Xeon).", "RPBE single point, 2 runs (36 atoms): 53 s (40 k-points, light settings) and 4.1 min (16 k-points, spin-polarised) on 4 vCPUs.", "RPBE single point, 42 runs (spin-polarised): from 96 s to 31 min (both of those: 36 atoms, 40 k-points, light settings) on 16 vCPUs, summing to 5.1 h.", "RPBE single point, 5 runs (spin-polarised): from 3.3 min (72 atoms, 24 k-points, light settings) to 58 min (36 atoms, 180 k-points) on 32 vCPUs, summing to 1.7 h.", "RPBE relaxation, with its SCF unconverged, 2 runs (36 atoms, spin-polarised): 8.0 min (105 k-points, 2 steps) and 24 min (180 k-points) on 16 vCPUs.", "RPBE relaxation, 2 runs (36 atoms, spin-polarised): 58 min (105 k-points, 8 steps) and 77 min (180 k-points, 4 steps) on 32 vCPUs.", "RPBE single point, with its SCF unconverged, 2 runs (spin-polarised): 17 min (72 atoms, 24 k-points, light settings) and 22 min (36 atoms, 180 k-points) on 16 vCPUs.", "RPBE single point with band energies, 3 runs (36 atoms, 180 k-points, spin-polarised): from 3.6 min (bands at 29 k-points) to 5.2 min (bands at 108 k-points) on 16 vCPUs (AMD EPYC), summing to 13 min.", "Together these used 232 vCPU-hours."]}}